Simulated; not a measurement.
{"formula": "Zn5In", "space_group": "P4/mmm", "property": "electric field gradients and quadrupole couplings", "method": {"name": "r²SCAN", "program": "dft", "known_error": "In our tests on 74 crystals, 83 quadrupole couplings of various elements lay typically 10% from the measured ones, and within 25% four times in five, though small ones can be far off."}, "notes": ["The gradients are for atoms at rest. Vzz is the tensor's principal value of largest size. A coupling is the size of eQVzz/h, for the isotope's tabulated quadrupole moment Q (Stone, IAEA, INDC(NDS)-0833, 2021). A site's number counts its element's sites in the structure's order.", "Spin–orbit coupling is left out, which can move the gradients at and beside In. In our tests it moved some heavy elements' by next to nothing, and Bi's in Bi₂Se₃ by over half."], "caution": "Some of these results are doubtful; see the notes after them.", "structure": {"cell": {"a": 2.884, "c": 11.78}, "sites": [["Zn", "1a", 0, 0, 0], ["Zn", "2g", 0, 0, 0.2989], ["Zn", "2h", 0.5, 0.5, 0.151], ["In", "1d", 0.5, 0.5, 0.5]], "relaxed_in": "r²SCAN", "starting_structure": "a calculated one from the Alexandria database"}, "values": {"sites": {"Zn1": {"Vzz_1e21_V_per_m2": -0.26, "asymmetry": 0.0, "isotope": "67Zn", "quadrupole_coupling_size_MHz": 0.754, "highest_NQR_line_MHz": 0.226}, "Zn2": {"Vzz_1e21_V_per_m2": 1.18, "asymmetry": 0.0, "isotope": "67Zn", "quadrupole_coupling_size_MHz": 3.49, "highest_NQR_line_MHz": 1.05}, "Zn3": {"Vzz_1e21_V_per_m2": -0.22, "asymmetry": 0.0, "isotope": "67Zn", "quadrupole_coupling_size_MHz": 0.635, "highest_NQR_line_MHz": 0.191}, "In": {"Vzz_1e21_V_per_m2": 6.72, "asymmetry": 0.0, "Vzz_axis": "along c", "isotope": "115In", "quadrupole_coupling_size_MHz": 125, "highest_NQR_line_MHz": 20.9}}}, "ground_state": {"method": "r²SCAN", "program": "dft", "energy_above_hull_meV_per_atom": 95, "magnetic_order": "none"}, "notes_on_the_results": {"notes": ["By Löwdin's projections, In's p orbital along the axis of Vzz holds 0.98 electrons, and the two across it 0.77 each on average. These counts move charge from anions to cations, so they compare only between sites with like neighbours, and to about 0.03 electron. In our tests such counts followed large changes of a gradient, but not always those of about 10%.", "At Zn1, Zn2 and Zn3, a coarser mesh of k-points may change the gradient by up to a quarter, or by 0.04 × 10²¹ V/m² where it is small."]}, "run_times": {"this_property": ["r²SCAN single point with electric field gradients (6 atoms, 3,920 k-points): 19 s on 16 vCPUs (Intel Xeon).", "r²SCAN single point with electric field gradients (6 atoms, 1,936 k-points): 30 s on 4 vCPUs (Intel Xeon).", "r²SCAN single point (6 atoms, 864 k-points): 22 s on 4 vCPUs (Intel Xeon).", "Together these used 8.5 vCPU-minutes."]}}